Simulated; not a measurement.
{"formula": "CaZnOS", "space_group": "P6_3mc", "property": "the gap in a hybrid made for molecules, with unscreened exchange at long range", "method": {"name": "a long-range corrected hybrid, starting from the crystal as relaxed in r²SCAN", "program": "dft", "settings": {"hybrid": "CAM-B3LYP"}, "run_in": "CAM-B3LYP", "as_run": ["The DFT code calculated the crystal as relaxed in r²SCAN, with no atom moved, in CAM-B3LYP, which has 19% exact exchange at short range and 65% at long range, with parameters fitted to molecules."], "in_general": "CAM-B3LYP (Yanai et al., 2004) and LC-ωPBE (Vydrov and Scuseria, 2006) lack a crystal's screening. Spin–orbit coupling and zero-point motion are left out. Allowing for those, in our tests CAM-B3LYP's gaps were 1 to 3 eV too wide in semiconductors and main-group oxides, and LC-ωPBE's 4 to 5, reaching 5 and 7 with partly filled d shells. CAM-B3LYP was within about 1 eV in alkali halides and alkaline-earth fluorides. The DFT code gives the levels and the moments. Our own scripts find the band edges, taking levels between the k-mesh's points from a like hybrid of shorter range."}, "notes": ["The DFT code calculated the crystal as relaxed in r²SCAN, with no atom moved, in CAM-B3LYP, which has 19% exact exchange at short range and 65% at long range, with parameters fitted to molecules."], "values": {"band_gap_by_CAM-B3LYP_in_eV": 6.89}, "structure": {"cell": {"a": 3.75, "c": 11.333}, "sites": [["Ca", "2b", "1/3", "2/3", 0], ["Zn", "2a", 0, 0, 0.229], ["O", "2a", 0, 0, 0.0616], ["S", "2b", "1/3", "2/3", 0.3107]], "relaxed_in": "r²SCAN", "starting_structure": "a calculated one from the Materials Project"}, "notes_on_the_results": {"notes": ["Band gap (CAM-B3LYP): 6.89 eV, direct, at Γ. r²SCAN's own gap is 3.39 eV, and direct."]}, "run_times": {"this_calculation": ["CAM-B3LYP single point (8 atoms, 50 k-points): 8 s on 16 vCPUs (AMD EPYC)."]}}